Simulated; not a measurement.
{"step": "SiBr4* → SiBr3* + Br*", "face": "tetragonal MoSi₂(112)", "about": "Part of a network of reactions for the thermal atomic layer deposition of MoSi2 on itself. The slab was cut from the crystal at rev-vdW-DF2's lattice (a = 3.215, c = 7.867 Å), and is 8.3 Å thick, with its lowest 57% of atoms held and Si outermost. In rev-vdW-DF2 it had the lowest surface energy of 19 endings of 9 low-index faces that aren't polar, each in its smallest cell, at chemical potentials midway between those of the film's equilibria with its two neighbouring solids. In rev-vdW-DF2's tests of this slab with Cl, CO and an adatom, a finer k-mesh than the energies' moved an energy of adsorption by up to 0.02 eV (1.8%), a wider cell (where the site was the same) by 0.03 eV (2.3%), and more held layers by 0.09 eV (7.4%), where the percentages are of those energies' mean size. Its outer atoms shift off their symmetric places, in patterns that lie within 0.02 eV a cell of one another. The film is taken to be this form of the crystal, though it may grow in another, or be amorphous.", "method": "Plane-wave PAW DFT in our DFT code. rev-vdW-DF2 made the structures and vibrations, from starts that learned potentials proposed, and r²SCAN+rVV10, optB88-vdW and RPBE are single points on those structures. optB88-vdW is close kin to rev-vdW-DF2, so their agreement shows little, and RPBE has no dispersion, so it binds large fragments too weakly. A star marks what is adsorbed. Each fragment is alone in its cell on a clean face, where a film that grows is crowded and rough. Energies are electronic, with no zero-point energy unless they say so. The slab is Mo24Si60, with its lowest 48 atoms held, in a cell of 1.24 nm² by 27.5 Å, with a dipole correction. Its k-mesh is 2×2 shifted for structures and 3×3 for energies, which are extrapolated from a Gaussian smearing of 0.2 eV. Each energy had a search for lower electronic states. rev-vdW-DF2's also tested for a magnet, and the other methods have spin only where it found one. Wavenumbers are with the slab held still, so by the reduced mass the stretch of a bond to one of its atoms is too low, by up to about half where that atom is much the lighter. Reactants and products are each at their lowest found, and apart, from runs that aren't among those timed here. For a metal complex that any cycle doses, a whole silane, H2, O2, O3 and N2O, that is only among the forms in which it lands from the gas. Free molecules and solids were relaxed in rev-vdW-DF2 too, in cells and meshes of their own, and each method has one cutoff for them and the slab. Atoms count as bonded within 1.22 times the sum of their covalent radii plus 0.1 Å, and hollows of different stacking aren't told apart.", "search": "The learned potential PET-MAD began 18 scans and 40 guesses with the bonds half made, and refined the lowest, which it also tried at 24 other places. Another learned potential climbed from 32 copies of the lowest tops. DFT tried 2 of the lowest paths, and a lower one may exist. Moves between sites and conformers are taken to be faster than the step. One calculator jumped between all these structures, which is the likely cause of any warning on its trajectory's energy.", "known_errors": ["Against 15 barriers of small molecules on Ru, Rh, Ir and NiAl, derived from measurements (three are those of functionals that match molecular beams, one of them RPBE), the mean absolute error was 0.41 eV (46% of the mean size) in rev-vdW-DF2, 0.50 (55%) in r²SCAN+rVV10, 0.35 (39%) in optB88-vdW and 0.16 (18%) in RPBE. On average rev-vdW-DF2 put the 7 from the gas 0.56 eV (77%) too low, the 5 splittings on the surface 0.29 eV (31%) too low and the 3 recombinations 0.28 eV (22%) too high. In rev-vdW-DF2, 29 differences between them of over 0.2 eV (0.87 on average) were 58% off, and 86% had the right sign. So rev-vdW-DF2 missed our pass mark (0.2 eV and 25%, with differences under 50% off and 85% right in sign). RPBE met it. Trends between faces are barely tested. No measured case had a halogen, a precursor or a large ligand, or was on Mo or a silicide.", "A random 162 steps were searched again on PET-MAD alone, about three times as hard and from another seed. In rev-vdW-DF2 its top was over 0.1 eV lower (about 14% of a typical barrier) in 24, and that much higher in 11. Only 10 of the lower ones were converged saddles that lead to the products, and those were at most 0.5 eV lower.", "As a test of the program alone, VASP made r²SCAN+rVV10 single points on the same structures for 1099 steps of smaller fragments without spin. Its barriers differed from our DFT code's by a mean 0.004 eV (0.6% of their mean size), and by at most 0.03."], "outcome": "The top is a saddle that was converged on DFT's forces, with a negative curvature along its mode. DFT relaxations from its two sides gave the structures before and after it. Those could stop at 0.05 eV/Å, so either may be a shelf and no true minimum.", "top_above_the_reactants_eV": {"rev-vdW-DF2": 0.37, "r²SCAN+rVV10": 0.61, "optB88-vdW": 0.37, "RPBE": 0.53, "range": "0.24 eV, 51% of their mean size (0.24 eV without RPBE)"}, "top_above_the_free_molecule_eV": {"rev-vdW-DF2": -0.17, "r²SCAN+rVV10": 0.06, "optB88-vdW": -0.28, "RPBE": 0.79, "range": "1.07 eV, 329% of their mean size (0.34 eV without RPBE)", "signs": "differ"}, "reaction_energy_eV": {"rev-vdW-DF2": -1.61, "r²SCAN+rVV10": -1.72, "optB88-vdW": -1.63, "RPBE": -1.53, "range": "0.19 eV, 12% of their mean size (0.11 eV without RPBE)", "signs": "agree"}, "rates": {"about": "By transition-state theory, at kT/h over the highest in free energy of the top and the two sides, with no tunnelling, diffusion or count of equivalent paths. Where two fragments meet, a constant is per site, and is to be multiplied by both coverages. The adsorbate's atoms vibrate harmonically on a rigid slab, with imaginary modes and those under 50 cm⁻¹ raised to that, which understates the entropy of what is loosely bound.", "°C": [200, 300, 400], "forward": {"rev-vdW-DF2_zero_point_change_to_the_top_eV": -0.04, "rev-vdW-DF2_prefactor_over_the_top_at_300_°C_per_s": "1.7e+13", "log10_rate_constant_per_s": {"rev-vdW-DF2": [9.7, 10.3, 10.8], "r²SCAN+rVV10": [7.1, 8.2, 9.0], "optB88-vdW": [9.7, 10.3, 10.8], "RPBE": [8.0, 9.0, 9.6], "range": [2.6, 2.1, 1.8], "range_without_RPBE": [2.6, 2.1, 1.8]}}, "backward": {"rev-vdW-DF2_zero_point_change_to_the_top_eV": -0.03, "rev-vdW-DF2_prefactor_over_the_top_at_300_°C_per_s": "9.5e+12", "log10_rate_constant_per_s": {"rev-vdW-DF2": [-7.9, -4.2, -1.6], "r²SCAN+rVV10": [-11.6, -7.3, -4.2], "optB88-vdW": [-8.1, -4.3, -1.7], "RPBE": [-8.6, -4.8, -2.2], "range": [3.7, 3.1, 2.6], "range_without_RPBE": [3.7, 3.1, 2.6]}}, "from_the_gas": {"about": "Of an ideal gas that is trapped at every collision, and then either leaves or takes this step, on 15 sites a nm².", "collisions_per_site_and_s_at_10_Pa": [4300.0, 3900.0, 3600.0], "log10_chance_per_collision": {"rev-vdW-DF2": [-1.9, -2.0, -2.0], "r²SCAN+rVV10": [-4.2, -3.9, -3.7], "optB88-vdW": [-0.7, -1.0, -1.2], "RPBE": [-12.0, -10.4, -9.2], "range": [11.3, 9.4, 8.0], "range_without_RPBE": [3.5, 2.9, 2.5]}}}, "in_rev-vdW-DF2": {"apart": {"SiBr4*": "no bond to the slab", "Br*": "Br to 1 Si", "SiBr3*": "Si to 1 Si"}, "along_the_path": {"before": {"eV_against_the_top_on_the_structures_mesh": -0.37, "parting_Si2–Br4_Å": 2.22, "bonded": "no bond to the slab"}, "top": {"eV_against_the_top_on_the_structures_mesh": 0.0, "parting_Si2–Br4_Å": 2.29, "bonded": "Br to 1 Si (×2)"}, "after": {"eV_against_the_top_on_the_structures_mesh": -1.25, "parting_Si2–Br4_Å": 3.52, "bonded": "Br to 1 Si (×3)"}}, "at_the_top": {"bonds_to_the_slab_Å": {"Br1–Si(s)": [2.54], "Br5–Si(s)": [2.84]}, "own_bonds_Å": {"Br1–Si2": 2.57, "Si2–Br3": 2.27, "Si2–Br4": 2.29, "Si2–Br5": 2.36}, "bader_charge_e": -0.48, "bader_charges_e": {"Br1": -0.45, "Si2": 1.67, "Br3": -0.57, "Br4": -0.59, "Br5": -0.53}, "work_function_eV": {"clean": 4.58, "with_it": 4.92}, "largest_move_of_a_slab_atom_Å": 0.09, "wavenumbers_cm-1": "90i 14 17 26 32 38 44 71 79 92 93 125 284 349 404", "structure_Å": "Br1 0.00 0.00 2.54; Si2 -2.10 -1.01 3.64; Br3 -2.44 -1.24 5.87; Br4 -3.84 0.09 2.64; Br5 -2.27 -3.20 2.78; Si(s) 0.53 0.27 0.07; Si(s) -2.59 -2.95 -0.02"}}, "notes": ["SiBr4* is taken as it lands from the gas, with no full bond from its Si to the slab. A form with one may be much lower, and may be the one in which it lands on another face.", "In RPBE the reactant lies above the free molecule at this structure, so that method's rates here mean little."], "run_times": ["a search for a fragment's poses with the learned potential PET-MAD (89 atoms): 524 s on 16 vCPUs (AMD EPYC).", "a search for a step's saddles with the learned potential PET-MAD (89 atoms): 2,102 s on 16 vCPUs (AMD EPYC).", "rev-vdW-DF2 search for a saddle and its ends in our DFT code, with the learned potential PET-MAD choosing the steps (89 atoms): 691 s on 16 vCPUs (AMD EPYC).", "rev-vdW-DF2 relaxation of a slab in our DFT code (84 atoms): 23 s on 16 vCPUs (AMD EPYC).", "rev-vdW-DF2 single point on a slab in our DFT code, with a search for lower electronic states, 3 runs (84 to 89 atoms): 18 to 309 s each on 16 vCPUs (AMD EPYC).", "r²SCAN+rVV10 single point on a slab in our DFT code, with a search for lower electronic states, 2 runs (84 to 89 atoms): 123 to 146 s each on 16 vCPUs (AMD EPYC).", "optB88-vdW single point on a slab in our DFT code, with a search for lower electronic states, 2 runs (84 to 89 atoms): 34 to 47 s each on 16 vCPUs (AMD EPYC).", "RPBE single point on a slab in our DFT code, with a search for lower electronic states, 2 runs (84 to 89 atoms): 23 to 37 s each on 16 vCPUs (AMD EPYC).", "searches for saddles and their ends with a learned potential, and not DFT (89 atoms): 14 s on one shared H100.", "rev-vdW-DF2 force constants of an adsorbate by finite differences in our DFT code (89 atoms): 382 s on 16 vCPUs (AMD EPYC)."]}